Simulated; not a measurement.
{"formula": "Rb3GaCr2Cl9", "space_group": "P-3m1", "property": "magnetic ground state among collinear orders", "method": {"name": "r²SCAN+U+rVV10 (U = 1 eV on Cr)", "program": "dft", "known_error": "On oxides and halides with a U in our tests, it told rightly whether a magnet has a net moment or is an antiferromagnet in 158 of 184, missed measured ordered moments by 0.3 μB on average, and gave an order to 10 of 11 that really have none. Its competing phases and elements may have used any of our builds. Put on one zero, their energies agreed within 0.13 meV per atom in nine of ten, but about one magnetic run in fifty ended in another state."}, "notes": ["The moments are spins alone, and a site's is that within a sphere whose radius is about 0.4 of its atom's shortest bond."], "caution": "Some of these results are doubtful; see the notes after them.", "structure": {"cell": {"a": 7.056, "c": 8.644}, "sites": [["Rb", "1a", 0, 0, 0], ["Rb", "2d", "1/3", "2/3", 0.3345], ["Ga", "1b", 0, 0, 0.5], ["Cr", "2d", "1/3", "2/3", 0.8371], ["Cl", "3e", 0.5, 0, 0], ["Cl", "6i", 0.1704, 0.8296, 0.6718]], "relaxed_in": "r²SCAN+U+rVV10 (U = 1 eV on Cr)", "starting_structure": "a calculated one from the Alexandria database"}, "values": {"magnetic_order": "antiferromagnetic", "kind_of_order_is_decided_in_this_method": true, "net_moment_μB_per_formula_unit": 0.0, "site_moments_μB": {"Cr": [3.48, -3.48]}, "list_of_orders": [{"order": "the ground state's order (spins opposed in none of the Cr–Cr pairs at 4.95 Å, none at 4.99 Å and all at 7.22 Å)", "energy_meV_per_magnetic_atom": -25}, {"order": "spins opposed in half of the Cr–Cr pairs at 4.95 Å, none at 4.99 Å and all at 7.22 Å", "energy_meV_per_magnetic_atom": -7.4}, {"order": "parallel spins", "energy_meV_per_magnetic_atom": 0}, {"order": "spins opposed in none of the Cr–Cr pairs at 4.95 Å, all at 4.99 Å and none at 7.22 Å", "energy_meV_per_magnetic_atom": 7.8}, {"order": "spins opposed in all of the Cr–Cr pairs at 4.95 Å, all at 4.99 Å and none at 7.22 Å", "energy_meV_per_magnetic_atom": 115}]}, "ground_state": {"method": "r²SCAN+U+rVV10", "program": "dft", "energy_above_hull_meV_per_atom": 55}, "notes_on_the_results": {"notes": ["By their coarse meshes of k-points, the list's energies can be several meV off.", "Spins are parallel out to 7.06 Å, and opposed in all of the Cr–Cr pairs at 7.11 Å and in none at 8.62 Å. The spins form (001) layers 2.8 to 5.8 Å apart, two up and two down. The pairs that Cl bridges at over 140° are Cr–Cl–Cr at 4.95 Å (180°), all parallel.", "This is the lowest state found from 12 collinear starts. The list's distances and energies, per Cr, are from rougher runs with fewer k-points, on the structure relaxed from parallel spins. With the two compared states relaxed and with the full k-points, this state lies 60 meV per Cr below parallel spins. The list leaves out further states, from +14.6 up.", "This order ends lower than in the list, after a relaxation that strains the crystal by up to 1.5% and shifts atoms by up to 0.12 Å.", "The electrons with a U may settle in several states, and this is the lowest that a search found in this cell.", "The crystal comes out as a metal with its U, which suits insulators: a U favours moments, and an order of charges or orbitals that would open a gap can be missed."]}}